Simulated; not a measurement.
{"formula": "Sr2InSbS5", "space_group": "Cmc2_1", "property": "large polarons", "method": {"name": "r²SCAN+rVV10, by Fröhlich's model and Feynman's solution of it, from the band masses, the Born charges and the vibrations at Γ, with the response to a field in r²SCAN", "program": "dft", "known_error": "In our tests on six simple semiconductors and halides, the electrons' coupling lay within 20% of the value that follows from measurements in five (listed by Devreese, arXiv:cond-mat/0004497) and was half of it in CuCl (whose measured phonon we took from memory), and holes, edges of d or f bands and compounds of Pb, Bi or Po weren't tested."}, "notes": ["The values leave out spin–orbit coupling.", "The remaining notes are on the crystal's structure and ground state.", "The gap in r²SCAN+rVV10 is typically 20 to 30% too narrow, by our tests."], "caution": "Some of these results are doubtful; see the notes after them.", "values": {"electron_frohlich_coupling": null, "electron_polaron_binding_meV": null, "electron_polaron_mass_m_e": null, "hole_frohlich_coupling": null, "hole_polaron_binding_meV": null, "hole_polaron_mass_m_e": null, "mean_longitudinal_polar_phonon_meV": null}, "structure": {"cell": {"a": 4.04, "b": 17.689, "c": 12.366}, "sites": [["Sr", "4a", 0, 0.1104, 0], ["Sr", "4a", 0, 0.1297, 0.377], ["In", "4a", 0, 0.4433, 0.2373], ["Sb", "4a", 0, 0.2195, 0.6628], ["S", "4a", 0, 0.0429, 0.624], ["S", "4a", 0, 0.2806, 0.0179], ["S", "4a", 0, 0.3125, 0.323], ["S", "4a", 0, 0.3585, 0.6849], ["S", "4a", 0, 0.4942, 0.9111]], "relaxed_in": "r²SCAN+rVV10", "starting_structure": "a calculated one from the Alexandria database"}, "ground_state": {"method": "r²SCAN+rVV10", "program": "dft", "energy_above_hull_meV_per_atom": 14, "magnetic_order": "none"}, "notes_on_the_results": {"notes": ["A vibration at Γ is imaginary, at 64i cm⁻¹, so the crystal would distort. That vibration's kinetic energy is 51% S and 47% Sb. The model can't be solved with that vibration. ε∞, which doesn't depend on the vibrations, is 6.73."]}, "run_times": {"this_property": ["r²SCAN+rVV10 finite-difference Γ-point phonons with their ground state (18 atoms, 40 k-points): 2.7 min on 16 vCPUs (AMD EPYC).", "r²SCAN DFPT permittivity and Born charges with their ground state (18 atoms, 40 k-points, further k-points of its own for the field's response): 63 s on 16 vCPUs (AMD EPYC).", "r²SCAN+rVV10 single point with band energies, 2 runs (18 atoms, 24 k-points): 21 s (bands at 56 k-points) and 37 s (bands at 98 k-points) on 16 vCPUs (AMD EPYC).", "r²SCAN+rVV10 single point with band energies, 2 runs (18 atoms, 24 k-points, bands at 8 k-points): 21 to 24 s each on 4 vCPUs (AMD EPYC).", "Together these used 78 vCPU-minutes."]}}